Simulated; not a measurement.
{"formula": "BaZrO3", "space_group": "Pm-3m", "property": "the electronic and static permittivities, Born charges and optical vibrations at Γ", "method": {"name": "the dielectric response, starting from the crystal as relaxed in LDA", "program": "our DFT code", "run_in": "LDA", "as_run": ["Our DFT code calculated the response to a field and the vibrations at Γ by perturbation theory in LDA, for the relaxed crystal."], "by_quantity": ["birefringence: LDA, of the electrons alone, at long wavelengths; in size", "refractive index: LDA, of the electrons alone, at long wavelengths"], "in_general": "Perturbation theory gives the electronic permittivity and, except in most magnets, the Born charges. Where it can't take the ground state's functional, another stands in. Harmonic vibrations give the ions' part. Against measurements, r²SCAN's electronic permittivity was typically 5% off (HSE06's 2%), at worst 31% high or 66% low, and the top frequency 3%. Across 120 crystals, r²SCAN's static permittivity was typically 4% off below 20, and 21% above. Our DFT code gives the electrons' response and force constants. A repeat uses VASP. Our own scripts take slopes where runs give only forces or Berry phases, impose symmetry and sum rules, find the modes, and apply Gonze and Lee's formulas."}, "notes": ["Our DFT code calculated the response to a field and the vibrations at Γ by perturbation theory in LDA, for the relaxed crystal."], "structure": {"cell": {"a": 4.147}, "sites": [["Ba", "1a", 0, 0, 0], ["Zr", "1b", 0.5, 0.5, 0.5], ["O", "3c", 0, 0.5, 0.5]], "relaxed_in": "LDA", "starting_structure": "a measured one from the Crystallography Open Database"}, "values": {"electronic_permittivity": 4.91, "static_permittivity": 71.5, "refractive_index": 2.216, "birefringence": 0, "lowest_optical_vibration_at_Γ_in_cm⁻¹": 91, "highest_vibration_at_Γ_without_the_longitudinal_shift_in_cm⁻¹": 526, "highest_vibration_at_Γ_with_the_longitudinal_shift_in_cm⁻¹": 714}, "notes_on_the_results": {"notes": ["Electronic permittivity ε∞, with the ions held: 4.91. Well below the gap and above the vibrations, the mean gives a refractive index of 2.216.", "Born charges in e, as means over directions: Ba +2.75, Zr +6.10, O −2.95 (principal values −4.78, −2.03 and −2.03).", "Static permittivity, with the ions free and the cell held: 71.5. Of the 66.6 that the ions add to the mean, 48.2 comes from the vibration at 91 cm⁻¹ (kinetic energy 51% O and 41% Ba) and 15.9 from that at 193 cm⁻¹ (56% Zr and 34% O). The polar vibrations' mean frequency, weighted by what each adds and taken over inverse squares, is 103 cm⁻¹.", "Optical vibrations at Γ, without the longitudinal shift, in cm⁻¹: 91* (×3), 168 (×3), 193* (×3), 526* (×3). Those marked * are infrared-active. The lowest one's kinetic energy is 51% O and 41% Ba, and the highest one's 97% O. With the field that a long polar wave brings, the highest frequency in any direction is 714 cm⁻¹, and that vibration's kinetic energy is 87% O and 12% Zr."]}, "run_times": {"this_calculation": ["Our DFT code, LDA DFPT Γ-point phonons, permittivity and Born charges with their ground state (5 atoms, 128 k-points, 128-point k-mesh for the field's response in a reduced basis): 24 s on 4 vCPUs (Intel Xeon)."]}}